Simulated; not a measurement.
{"formula": "PbSe3", "space_group": "P2_1/m", "property": "surface energy and band edges", "of": {"face": "(0 0 1)", "terminations": ["Se, with Pb at 0.33 Å beneath it as cut", "Se, with Se at 0.88 Å and Se at 1.89 Å beneath it as cut"]}, "method": {"name": "r²SCAN+rVV10 on a slab, with HSE06 for the band edges that are marked so", "program": "dft", "known_error": "In our tests on ten faces, ionisation energies were on average 0.4 eV off in HSE06 and 0.8 in r²SCAN, and up to 1.1 and 1.7 too low (MgO), and seven faces' affinities 0.3 and 0.4 eV off on average, and up to 0.9 and 1.2; the surface energy is untested."}, "notes": ["Layers, chains or molecules can stay where the learned potential left them, with forces under the limit, so the outer atoms' moves are unsure.", "The cut breaks only long contacts, 7.9 Pb–Se (3.32 Å) per nm², for the two new faces together.", "The slab's two sides differ, so its energy and stress are their means, and any pair of numbers is in the order of the terminations.", "The slab is bare and stoichiometric. A learned potential (PET-OMat) chose its cut and starting positions, from which r²SCAN+rVV10 relaxed it, with its middle held. A reconstruction may have been missed.", "The remaining notes are on the crystal's structure and ground state.", "Without spin–orbit coupling, the gap in r²SCAN+rVV10 of a compound of Pb, Bi or Po can be far wider than the real one, as it is in PbTe and Bi₂Te₃."], "caution": "The crystal's structure or ground state is in some doubt; see the notes after the results.", "values": {"mean_surface_energy_J_per_m2": 0.22, "ionisation_energy_eV": [4.84, 4.8], "electron_affinity_eV": [4.54, 4.5], "ionisation_energy_hse06_eV": [4.95, 4.85], "electron_affinity_hse06_eV": [4.47, 4.37], "mean_tensile_surface_stress_averaged_over_directions_N_per_m": 0.0, "outer_atoms_move_out_from_slab_middle_A": [{"Se": -0.05}, {"Se": 0.1}]}, "structure": {"cell": {"a": 6.066, "b": 4.195, "c": 9.632, "beta": 105.53}, "sites": [["Pb", "2e", 0.2191, 0.25, 0.4126], ["Se", "2e", 0.6929, 0.25, 0.3772], ["Se", "2e", 0.7371, 0.25, -0.0548], ["Se", "2e", 1.0277, 0.25, 0.8506]], "relaxed_in": "r²SCAN+rVV10", "starting_structure": "a calculated one from the Alexandria database", "slab": {"atoms": 24, "thickness_A": 27.8, "surface_cell": {"a": 4.19, "b": 6.07, "gamma": 90.0}}}, "ground_state": {"method": "r²SCAN+rVV10", "program": "dft", "energy_above_hull_meV_per_atom": 93, "magnetic_order": "none"}, "notes_on_the_results": {"notes": ["The values leave out spin–orbit coupling, which takes the crystal's gap from 0.30 to 0.25 eV, and can move both band edges.", "The remaining notes are on the crystal's structure and ground state.", "The crystal's relaxation moved far from the starting structure."]}, "run_times": {"this_property": ["The learned potential PET-OMat, first guess at the structure, which DFT may not use (8 atoms): 10 s on 4 vCPUs (Intel Xeon).", "The learned potential PET-OMat, screening and relaxations of candidate slabs, 3 runs (at most 128 atoms): from 50 s (1 face) to 3.7 min (13 faces) on 16 vCPUs (AMD EPYC), summing to 5.7 min.", "r²SCAN+rVV10 single point, 6 runs (cell with vacuum): from 12 s (16 atoms, 12 k-points) to 2.2 min (24 atoms, 35 k-points) on 4 vCPUs, summing to 5.8 min.", "r²SCAN+rVV10 single point, 4 runs (21 k-points, cell with vacuum): from 21 s (24 atoms) to 32 s (32 atoms) on 16 vCPUs (Intel Xeon), summing to 1.9 min.", "r²SCAN+rVV10 single point, 3 runs (8 atoms): from 9 s (126 k-points) to 31 s (140 k-points) on 4 vCPUs (Intel Xeon), summing to 59 s.", "r²SCAN+rVV10 relaxation in a fixed cell, 2 runs (24 k-points, cell with vacuum, 7 steps): 2.8 min (16 atoms) and 3.1 min (24 atoms) on 4 vCPUs (Intel Xeon).", "r²SCAN+rVV10 relaxation in a fixed cell, 4 runs (18 k-points, cell with vacuum): from 39 s (32 atoms, 7 steps) to 1.8 min (24 atoms, 13 steps) on 16 vCPUs, summing to 5.0 min.", "r²SCAN+rVV10 single point with band energies, 3 runs (cell with vacuum): from 22 s to 24 s (both of those: 32 atoms, 21 k-points, bands at 21 k-points) on 16 vCPUs (AMD EPYC), summing to 69 s.", "r²SCAN+rVV10 single point with band energies, 2 runs (8 atoms, bands at 1 k-point): 7 s (72 k-points) and 8 s (80 k-points) on 4 vCPUs (AMD EPYC 9R45).", "HSE06 single point with band energies (8 atoms, 72 k-points, bands at 8 k-points): 25 s on 16 vCPUs (AMD EPYC).", "HSE06 single point, 3 runs (cell with vacuum): from 41 s (16 atoms, 12 k-points) to 2.9 min (24 atoms, 8 k-points) on 16 vCPUs, summing to 4.5 min.", "Together these used 5.8 vCPU-hours.", "These runs were for 3 cuts of its faces together."]}}